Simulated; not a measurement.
{"material": "amorphous SiO₂/largely crystalline HfO₂ with an oxide layer of 75% Mo and 25% Pa", "family": "dipole layers between amorphous silica and largely crystalline hafnia", "design": {"dopant": "Pa", "codopant": "Mo", "share": 75}, "added_cations_1e14_per_cm2": {"Mo": 5.44, "Pa": 1.81}, "method": "Learned potentials made this structure. NEP89 quenched the two films, and PET-MAD relaxed them, and then, with every mass set to 25 u, melted the middle of the stack at 5000 K, held it at 3200 K for 4.5 ps, cooled it to 1400 K in 9 ps and then to 100 K, and relaxed it. r²SCAN at 500 eV (PAW, Γ point, dipole correction) then relaxed it for up to 12 steps, towards 0.12 eV/Å. Atoms tagged 0 stayed where the potentials put them, and those tagged 2 moved as one body. The undoped stacks' and crystalline oxides' values were calculated beforehand in the DFT code, with the same PAW files. A threshold shift is the vacuum step of a blank, which is the same stack with a layer of HfO₂, less this stack's.", "check_against_measurements": "This method missed its check: for six elements, differences between mean shifts were 0.32 V off, where 0.25 was allowed and predicting no change gives 0.44. That supports a large change's direction, and not its size. The other quantities are unchecked. No measured shift was compared for Mo. No measured shift was compared for Pa.", "limits": "There is no silicon channel, gate metal or fixed charge, and the layer was put at the interface by hand. The potentials have no explicit long-range electrostatics. PET-MAD's energies favour large dipoles more than r²SCAN's do, so it probably exaggerates differences between layers. The slab's free faces can set its gap. The melt's height is fixed by an assumed volume for each oxide, which the added thickness mostly repeats.", "note": "This is one small glass. Its step scatters from glass to glass by 0.6 to 1.2 V, depending on the layer, so only the mean of many is a prediction. A state's shares are as the DFT code divides it among the atoms, and another division would give other shares.", "zero_of_the_shifts": "The blank only adds HfO₂ to HfO₂, which should shift nothing, yet its vacuum step lies 0.26 ± 0.05 V from that of the stack with no layer, for an unknown cause. So the zero of these shifts is unsure by about that much, and those from the blank were mostly more negative than the measured ones. This layer's mean shift is negative from the blank and positive from the stack with no layer, so the calculation doesn't show which way it moves a threshold.", "threshold_shift_of_all_cells_V": {"mean": -0.238, "standard_error": 0.08, "cells": 124, "mean_from_the_stack_with_no_layer": 0.026}, "r2SCAN": {"vacuum_step_hafnia_less_silica_eV": -0.999, "slab_gap_eV": 2.777, "highest_filled_state_shares": {"Si": 0.0, "O": 0.95, "Hf": 0.05, "Mo": 0.0, "Pa": 0.0}, "lowest_empty_state_shares": {"Si": 0.01, "O": 0.37, "Hf": 0.03, "Mo": 0.56, "Pa": 0.03}, "threshold_shift_V": -0.394, "largest_force_left_eV_per_angstrom": 0.111, "dopants": {"Mo": {"effective_coordination_number": 3.96, "oxygen_bond_angstrom": 1.778, "share_of_its_oxygens_on_Si": 0.2, "share_of_its_oxygens_on_Hf": 0.4}, "Pa": {"effective_coordination_number": 5.72, "oxygen_bond_angstrom": 2.195, "share_of_its_oxygens_on_Si": 0.07, "share_of_its_oxygens_on_Hf": 0.79}}, "Si_O_Si_bridges": 45, "oxygens_on_one_Si": 6, "O_O_bonds": 0}, "structure_from_the_learned_potentials": {"cell_angstrom": [10.5, 10.5, 31.0], "elements": "Si O O O O O O O O O Si Si O Si O O O O O Si O O Si Si Si O O Si O O O O O Si Si Si Si O O O Si O Si O O Si O Si O O O O O O O Si Si O O Si O Si Si O O Si O O O O O Si Hf Hf O Hf Hf O O O Hf O Hf O O O O O O O O O O O Hf Hf O O O O O O O O O O O Hf O O O Hf O Hf Hf O Hf O O Hf O Hf Hf O O Hf O O Hf O O Hf Hf O Hf O O O Hf O Hf O O Hf O Mo O O O O O O O Mo Pa O O O O O O Mo O O O Mo O O O Mo O O O Pa Mo", "tags": "0100100000001111101000011001101000111101010101101010101100100110000111101112121222122222222111221122211212211212121112121222111221112121111212211111111111111111111111111111111", "positions_angstrom": [[1.001, 0.464, 6.478], [0.786, 9.204, 10.14], [0.733, 9.462, 5.851], [10.414, 1.648, 6.136], [2.829, 8.555, 11.809], [9.079, 9.995, 8.815], [3.467, 5.588, 7.69], [7.79, 6.24, 5.49], [2.524, 7.428, 5.864], [0.857, 7.606, 7.802], [3.625, 1.691, 6.941], [9.263, 5.832, 6.072], [6.323, 7.247, 14.729], [4.238, 9.332, 11.926], [6.066, 1.64, 12.618], [7.446, 3.916, 12.409], [7.333, 6.528, 11.845], [1.061, 4.887, 8.039], [0.548, 9.054, 17.348], [0.24, 6.236, 8.432], [2.949, 3.075, 7.428], [9.174, 3.035, 8.169], [0.988, 7.881, 6.2], [8.092, 5.138, 11.574], [3.584, 2.925, 10.802], [4.939, 6.402, 5.541], [7.831, 2.153, 6.112], [0.952, 1.383, 11.747], [0.236, 6.363, 10.024], [4.55, 7.909, 7.622], [4.804, 2.117, 10.133], [6.599, 3.22, 8.169], [0.977, 0.293, 8.083], [2.572, 4.368, 8.302], [7.429, 2.329, 12.037], [0.065, 10.424, 9.353], [0.33, 6.267, 11.627], [7.451, 8.945, 10.651], [10.41, 6.859, 5.48], [4.324, 10.369, 13.16], [3.802, 6.824, 6.657], [7.717, 2.304, 10.418], [9.294, 2.764, 6.546], [8.068, 4.782, 9.969], [5.089, 1.95, 6.274], [6.5, 7.718, 11.177], [5.41, 8.259, 12.215], [7.906, 3.385, 9.146], [2.922, 4.043, 9.828], [3.947, 0.714, 8.175], [5.252, 1.279, 15.232], [9.305, 6.053, 7.696], [1.115, 10.398, 12.412], [6.349, 5.993, 7.652], [8.265, 8.153, 16.547], [5.619, 0.614, 13.812], [7.565, 9.588, 9.145], [6.233, 4.165, 5.715], [0.379, 7.757, 12.254], [6.339, 5.727, 6.045], [6.504, 0.295, 8.92], [4.977, 0.654, 9.42], [1.273, 8.981, 11.67], [2.498, 0.951, 6.03], [7.126, 8.416, 8.126], [6.422, 2.822, 6.582], [9.533, 4.225, 5.82], [9.597, 5.376, 12.116], [5.67, 7.122, 9.919], [4.154, 3.829, 12.049], [4.519, 10.035, 10.486], [5.906, 7.376, 8.357], [1.802, 2.92, 21.26], [8.841, 2.667, 21.356], [2.306, 3.714, 14.26], [8.783, 7.071, 25.092], [5.447, 2.614, 21.374], [1.779, 8.326, 23.507], [0.001, 4.19, 21.796], [1.782, 0.351, 23.702], [3.532, 9.738, 23.991], [5.282, 8.326, 23.509], [2.29, 5.614, 18.304], [0.035, 5.922, 25.515], [3.532, 3.115, 25.462], [8.782, 5.599, 23.705], [0.032, 8.361, 25.464], [5.28, 3.075, 23.506], [7.028, 3.114, 25.461], [7.031, 8.364, 25.467], [3.533, 0.675, 25.516], [9.093, 1.294, 19.622], [1.702, 1.453, 19.789], [5.946, 5.648, 17.002], [3.532, 4.486, 23.991], [0.032, 9.736, 23.993], [0.088, 1.656, 21.694], [3.243, 0.04, 17.784], [0.033, 3.113, 25.46], [7.031, 0.674, 25.52], [1.782, 3.076, 23.506], [3.557, 1.748, 21.501], [8.888, 3.803, 19.654], [3.533, 5.924, 25.518], [3.901, 7.07, 21.365], [8.781, 8.326, 23.509], [5.284, 0.35, 23.701], [8.614, 2.289, 17.974], [8.722, 6.705, 19.56], [5.281, 5.6, 23.702], [1.534, 4.223, 19.67], [7.032, 9.737, 23.995], [10.426, 3.071, 17.478], [1.784, 7.071, 25.089], [5.373, 8.634, 21.345], [8.789, 2.001, 15.711], [10.208, 5.337, 20.042], [8.781, 0.35, 23.706], [8.478, 1.46, 12.91], [5.283, 1.822, 25.089], [7.167, 9.428, 21.861], [8.782, 1.822, 25.091], [5.281, 7.072, 25.091], [7.03, 5.925, 25.515], [3.514, 9.601, 21.867], [9.562, 7.75, 18.023], [6.745, 4.352, 21.949], [0.033, 0.674, 25.516], [1.783, 1.823, 25.089], [4.182, 5.478, 19.047], [5.827, 3.97, 19.823], [0.143, 0.172, 20.265], [7.03, 4.487, 23.991], [10.481, 9.423, 21.873], [0.033, 4.487, 23.99], [4.922, 9.442, 19.648], [7.125, 1.698, 21.553], [5.012, 1.537, 19.398], [8.63, 8.043, 21.233], [1.785, 5.601, 23.699], [5.222, 5.531, 21.038], [3.528, 8.365, 25.461], [8.781, 3.076, 23.507], [3.421, 0.264, 20.051], [2.868, 7.458, 17.46], [9.715, 1.359, 14.328], [0.06, 1.187, 10.386], [10.255, 4.466, 15.06], [10.257, 6.814, 21.593], [2.535, 9.253, 15.369], [1.797, 9.415, 19.865], [2.419, 1.94, 11.309], [6.791, 9.987, 14.225], [0.815, 3.527, 15.976], [5.414, 1.001, 17.376], [6.613, 7.04, 21.057], [0.301, 2.275, 12.889], [4.305, 3.247, 17.158], [0.13, 6.055, 17.928], [2.153, 4.553, 16.645], [5.508, 9.133, 16.588], [2.329, 9.099, 17.024], [6.845, 3.135, 17.654], [3.851, 5.973, 14.036], [9.794, 10.203, 14.565], [5.423, 4.346, 17.948], [3.721, 4.3, 21.812], [1.484, 6.736, 19.776], [7.393, 0.639, 17.563], [3.023, 4.809, 13.162], [9.385, 9.079, 19.591], [1.715, 5.533, 12.082], [0.886, 1.817, 15.318], [1.806, 7.852, 21.404], [6.806, 8.624, 15.53]]}, "structure_after_r2SCAN": {"cell_angstrom": [10.5, 10.5, 31.0], "elements": "Si O O O O O O O O O Si Si O Si O O O O O Si O O Si Si Si O O Si O O O O O Si Si Si Si O O O Si O Si O O Si O Si O O O O O O O Si Si O O Si O Si Si O O Si O O O O O Si Hf Hf O Hf Hf O O O Hf O Hf O O O O O O O O O O O Hf Hf O O O O O O O O O O O Hf O O O Hf O Hf Hf O Hf O O Hf O Hf Hf O O Hf O O Hf O O Hf Hf O Hf O O O Hf O Hf O O Hf O Mo O O O O O O O Mo Pa O O O O O O Mo O O O Mo O O O Mo O O O Pa Mo", "tags": "0100100000001111101000011001101000111101010101101010101100100110000111101112121222122222222111221122211212211212121112121222111221112121111212211111111111111111111111111111111", "positions_angstrom": [[1.001, 0.464, 6.478], [0.786, 9.211, 10.143], [0.733, 9.462, 5.851], [10.414, 1.648, 6.136], [2.827, 8.602, 11.819], [9.079, 9.995, 8.815], [3.467, 5.588, 7.69], [7.79, 6.24, 5.49], [2.524, 7.428, 5.864], [0.857, 7.606, 7.802], [3.625, 1.691, 6.941], [9.263, 5.832, 6.072], [5.952, 7.619, 14.819], [4.224, 9.402, 11.934], [6.045, 1.716, 12.511], [7.362, 4.002, 12.362], [7.326, 6.588, 11.841], [1.061, 4.887, 8.039], [0.359, 9.742, 17.285], [0.24, 6.236, 8.432], [2.949, 3.075, 7.428], [9.174, 3.035, 8.169], [0.988, 7.881, 6.2], [8.058, 5.194, 11.533], [3.581, 2.916, 10.783], [4.939, 6.402, 5.541], [7.831, 2.153, 6.112], [0.969, 1.383, 11.748], [0.232, 6.391, 10.017], [4.55, 7.909, 7.622], [4.814, 2.15, 10.092], [6.599, 3.22, 8.169], [0.977, 0.293, 8.083], [2.572, 4.368, 8.302], [7.422, 2.416, 12.018], [0.064, 10.43, 9.358], [0.312, 6.278, 11.618], [7.447, 8.974, 10.653], [10.41, 6.859, 5.48], [4.276, 10.485, 13.135], [3.802, 6.824, 6.657], [7.751, 2.323, 10.416], [9.294, 2.764, 6.546], [8.036, 4.809, 9.935], [5.089, 1.95, 6.274], [6.478, 7.769, 11.181], [5.403, 8.336, 12.219], [7.906, 3.385, 9.146], [2.905, 4.042, 9.83], [3.947, 0.714, 8.175], [5.162, 1.612, 15.119], [9.305, 6.053, 7.696], [1.081, 10.404, 12.422], [6.349, 5.993, 7.652], [8.07, 8.54, 16.484], [5.524, 0.825, 13.765], [7.565, 9.588, 9.145], [6.233, 4.165, 5.715], [0.38, 7.76, 12.26], [6.339, 5.727, 6.045], [6.504, 0.295, 8.92], [4.983, 0.672, 9.412], [1.264, 8.993, 11.677], [2.498, 0.951, 6.03], [7.126, 8.416, 8.126], [6.422, 2.822, 6.582], [9.533, 4.225, 5.82], [9.57, 5.382, 12.069], [5.658, 7.151, 9.924], [4.142, 3.814, 12.038], [4.51, 10.071, 10.483], [5.906, 7.376, 8.357], [1.635, 3.561, 21.124], [8.679, 3.309, 21.217], [2.39, 3.878, 14.342], [8.635, 7.73, 24.945], [5.274, 3.276, 21.232], [1.631, 8.984, 23.36], [-0.146, 4.832, 21.662], [1.634, 1.01, 23.555], [3.384, 10.397, 23.844], [5.133, 8.985, 23.362], [2.101, 6.227, 18.152], [-0.113, 6.58, 25.368], [3.383, 3.774, 25.315], [8.634, 6.258, 23.559], [-0.116, 9.02, 25.317], [5.132, 3.734, 23.359], [6.88, 3.772, 25.315], [6.883, 9.023, 25.32], [3.385, 1.334, 25.369], [8.941, 1.912, 19.49], [1.539, 2.098, 19.652], [5.948, 6.069, 16.896], [3.384, 5.145, 23.844], [-0.116, 10.395, 23.847], [-0.072, 2.294, 21.556], [3.099, 0.686, 17.666], [-0.116, 3.772, 25.313], [6.883, 1.333, 25.374], [1.634, 3.735, 23.359], [3.381, 2.396, 21.402], [8.76, 4.431, 19.524], [3.384, 6.583, 25.371], [3.779, 7.747, 21.156], [8.633, 8.985, 23.362], [5.136, 1.009, 23.555], [8.45, 2.823, 17.812], [8.57, 7.319, 19.449], [5.133, 6.259, 23.556], [1.38, 4.824, 19.515], [6.883, 10.395, 23.849], [10.243, 3.711, 17.325], [1.635, 7.73, 24.942], [5.23, 9.303, 21.189], [8.745, 2.338, 15.682], [10.064, 5.97, 19.93], [8.633, 1.008, 23.56], [8.49, 1.652, 12.948], [5.134, 2.48, 24.942], [7.024, 10.07, 21.72], [8.634, 2.481, 24.944], [5.133, 7.73, 24.945], [6.882, 6.584, 25.369], [3.355, 10.244, 21.705], [9.404, 8.373, 17.938], [6.578, 5.021, 21.795], [-0.116, 1.333, 25.369], [1.635, 2.482, 24.942], [4.025, 6.042, 18.824], [5.726, 4.61, 19.67], [-0.013, 0.815, 20.131], [6.882, 5.146, 23.844], [10.396, 10.073, 21.735], [-0.115, 5.146, 23.843], [4.849, 10.209, 19.507], [6.953, 2.359, 21.397], [4.766, 2.262, 19.254], [8.467, 8.662, 21.118], [1.636, 6.26, 23.552], [5.081, 6.189, 20.851], [3.38, 9.024, 25.314], [8.633, 3.734, 23.36], [3.257, 0.945, 19.936], [2.675, 8.106, 17.386], [9.736, 1.63, 14.365], [0.057, 1.191, 10.395], [10.258, 4.765, 14.768], [10.124, 7.471, 21.465], [2.317, 9.865, 15.298], [1.655, 10.046, 19.707], [2.445, 1.89, 11.269], [6.709, 10.241, 14.208], [0.756, 3.968, 15.867], [5.291, 1.513, 17.314], [6.464, 7.711, 20.886], [0.392, 2.338, 12.883], [4.197, 3.747, 16.936], [0.016, 6.723, 17.838], [1.991, 5.144, 16.496], [5.306, 9.666, 16.596], [2.138, 9.747, 16.957], [6.649, 3.554, 17.573], [3.898, 6.101, 13.854], [9.819, 10.49, 14.666], [5.239, 4.853, 17.823], [3.593, 4.962, 21.644], [1.406, 7.282, 19.735], [7.247, 1.115, 17.502], [3.05, 4.87, 13.113], [9.225, 9.704, 19.502], [1.686, 5.519, 12.061], [0.835, 2.179, 15.408], [1.664, 8.527, 21.255], [6.555, 8.981, 15.565]]}, "run_times": ["melt and quench of 2 cells with the learned potential PET-MAD, 64 runs (175 atoms): 2,319 to 5,600 s each on 4 vCPUs (AMD EPYC, Intel Xeon).", "r²SCAN relaxation, 127 runs (175 atoms): 278 to 2,631 s each on 16 vCPUs (AMD EPYC, Intel Xeon).", "HSE06 single point, 4 runs (175 atoms): 526 to 1,227 s each on 16 vCPUs (AMD EPYC, Intel Xeon)."]}